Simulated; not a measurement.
{"reaction": "BH2(NEt2) → BH3 + EtN=CHMe", "what": "β-Hydride elimination from NEt2 in (diethylamino)borane, in the gas", "ligands": {"NEt2": "diethylamido"}, "about": "Each species is calculated as one uncharged molecule in vacuum, in its lowest form found, whatever its form in a real solid, liquid or vapour. Molecules are chosen to fill series, and some have never been made.", "series": ["β-Hydride elimination from NEt2 in MH2(NEt2), in the gas", "β-Hydride elimination from X in BH2X, in the gas", "β-Hydride elimination from NEt2 in B(NEt2)Z2, in the gas"], "method": {"program": "The DFT code, in Gaussian basis sets, with all electrons and scalar relativity (X2C).", "structures": "Shapes, conformers and spins were searched with the learned potential OrbMol-v2. The lowest few of each spin were then relaxed in PBE0-D3(BJ), which also gave the harmonic vibrations. That used x2c-TZVPPall on C and H, and the energies' basis on other atoms.", "energies": "Single points on those structures, each with a search for lower electronic states, in x2c-TZVPPall (quadruple zeta from K on) with added diffuse functions, and with no counterpoise correction. Open shells are unrestricted, and so is a singlet where that lowers it. Each species has the spin that is lowest in ωB97M-V, which is the main method. ωB97M(2) is a double hybrid.", "CCSD(T)": "On restricted Hartree–Fock orbitals, in x2c-TZVPPall, plus MP2's change on going to x2c-QZVPPall with added diffuse functions. Hf to Hg instead have cc-pwCVTZ-PP and cc-pwCVQZ-PP, with core potentials. The valence is correlated, with any shells just under it, and the rest is frozen. It isn't extrapolated to a complete basis.", "thermal_terms": "An ideal gas at 1 bar, of rigid rotors with PBE0-D3(BJ)'s unscaled harmonic vibrations. The entropy of modes under about 100 cm⁻¹ is damped by Grimme's formula. Only one conformer counts, so entropies and free energies of floppy molecules are rough. All the methods share these terms, and the spin–orbit shift.", "charges_and_bond_orders": "Intrinsic charges and spin populations come from the DFT code's own form of intrinsic atomic orbitals, and bond orders are Wiberg–Mayer indices in similar orbitals.", "spin_orbit_coupling": "Only degenerate radicals' first-order lowering is counted, from their PBE0 orbitals, or for a free atom from the DFT code's built-in PBE atom."}, "check_against_measurements": "This kind of step is unchecked, as the check had no such case. On 16 measured enthalpies of reductive elimination (of H2, CH4, SiH4 or a halogen, mostly from groups 13 and 14), ωB97M-V is off by a mean of 11 kJ/mol (3.7%), and passes the marks that were set beforehand.", "check_of_the_search": "Of 139 random reactions that were searched again, with 2.5 times the effort and other random starts, 0 of 263 species and 2 of 32 saddles came out over 4 kJ/mol lower. The largest fall in a barrier was 41 kJ/mol (13%). The reaction enthalpies moved by a mean of 0.1 kJ/mol (0.04%). That leaves out 1 whose repeat hadn't ended.", "products_less_reactants": {"enthalpy_at_298_K_kJ_per_mol": {"ωB97M-V": 236.6, "PBE0-D3(BJ)": 247.3, "r²SCAN-D4": 238.3, "ωB97M(2)": 237.6, "CCSD(T)": 233.3}, "agreement": "The 5 values agree on its sign. They span 14 kJ/mol, or 6% of ωB97M-V's.", "its_parts_kJ_per_mol": {"ωB97M-V electronic energy": 258.8, "spin–orbit shift": 0.0, "PBE0-D3(BJ) zero-point energy": -28.5, "heating to 298 K": 6.3}, "PBE0-D3(BJ)_entropy_at_298_K_J_per_mol_K": 165, "ωB97M-V_Gibbs_energy_at_1_bar_kJ_per_mol": {"298 K": 188, "500 K": 153, "700 K": 119}, "D3(BJ)_dispersion's_part_of_PBE0's_value_kJ_per_mol": 10.0}, "barrier": {"path": "One step, in the reactant's spin, in which a hydrogen moves from the ligand's β carbon to the centre, through a four-membered ring. No other mechanism was searched, and one may be faster.", "search": "It's the lowest found in 24 tries with the learned potential OrbMol-v2, refined in PBE0-D3(BJ). It was followed downhill to both sides in PBE0-D3(BJ) too.", "check_against_measurements": "This reaction counts as unchecked, as the check had too few cases like it. A check on 9 measured activation energies (of β-hydride elimination from alkyls of B, Al and Ga, and of the decay of SiH4, Si2H6 and GeH4) missed its marks, as only 5 gave a saddle in PBE0. With ωB97M-V added for such saddles, 9 of the same cases give one, and ωB97M-V is off by a mean of 10 kJ/mol (6.3%), and most on Si2H6, whose saddle lies under its products. Its changes between like molecules are 83% off, and too few are clear for a verdict.", "notes": ["In enthalpy the saddle lies below the separate products, so parting those takes more than this barrier."], "from_the_separate_reactants_to_the_saddle_without_tunnelling": {"enthalpy_at_298_K_kJ_per_mol": {"ωB97M-V": 206.0, "PBE0-D3(BJ)": 199.6, "r²SCAN-D4": 190.8, "ωB97M(2)": 210.9, "CCSD(T)": 212.7}, "agreement": "The 5 values agree on its sign. They span 22 kJ/mol, or 11% of ωB97M-V's.", "its_parts_kJ_per_mol": {"ωB97M-V electronic energy": 220.5, "spin–orbit shift": 0.0, "PBE0-D3(BJ) zero-point energy": -13.8, "heating to 298 K": -0.6}, "PBE0-D3(BJ)_entropy_at_298_K_J_per_mol_K": 0, "ωB97M-V_Gibbs_energy_at_1_bar_kJ_per_mol": {"298 K": 206, "500 K": 205, "700 K": 204}, "D3(BJ)_dispersion's_part_of_PBE0's_value_kJ_per_mol": -0.7}, "saddle_in_PBE0-D3(BJ)": {"imaginary_wavenumber_cm⁻¹": 240, "breaking": [{"bond": "C–H", "length_Å": 2.033, "order": 0.06}, {"bond": "B–N", "length_Å": 1.684, "order": 0.63}], "forming": [{"bond": "B–H", "length_Å": 1.241, "order": 0.84}], "moving_hydrogen's_intrinsic_charge_e": 0.0, "centre's_intrinsic_charge_e": -0.34, "atoms_Å": "B 0.000 0.000 0.000; H 0.570 0.322 -1.005; H -0.115 0.782 0.908; C -0.984 -2.927 0.815; C -0.001 -2.007 0.186; N 0.861 -1.224 0.772; C 0.925 -1.170 2.225; C 1.713 -2.341 2.778; H -0.543 -3.928 0.843; H -1.248 -2.638 1.830; H -1.883 -2.985 0.203; H 0.120 -2.101 -0.892; H -1.160 -0.386 -0.216; H 1.422 -0.232 2.474; H -0.072 -1.124 2.679; H 2.707 -2.379 2.329; H 1.218 -3.294 2.583; H 1.828 -2.242 3.859"}}, "rates": {"method": "Transition-state theory for this one path, with no tunnelling or recrossing. It's capped where the step or its reverse would outrun the collisions of hard spheres 5 Å across. It's the forward rate alone, in the high-pressure limit, so a small molecule at a reactor's pressure can be far slower, and a surface far faster. The rates aren't checked against measurements, and an error of 10 kJ/mol changes one 8-fold at 300 °C. The methods share their entropies, whose error can be tenfold too, and isn't in the spread.", "200 °C": {"log10_of_the_rate_per_s": {"ωB97M-V": -9.7, "PBE0-D3(BJ)": -9.0, "r²SCAN-D4": -8.0, "ωB97M(2)": -10.2, "CCSD(T)": -10.4}, "spread_across_methods_in_powers_of_ten": 2.4, "in_ωB97M-V": {"set_by": "the saddle", "ΔH_kJ_per_mol": 206, "log10_of_the_prefactor_of_exp(−ΔH/RT)_per_s": 13.1}}, "300 °C": {"log10_of_the_rate_per_s": {"ωB97M-V": -5.6, "PBE0-D3(BJ)": -5.0, "r²SCAN-D4": -4.2, "ωB97M(2)": -6.0, "CCSD(T)": -6.2}, "spread_across_methods_in_powers_of_ten": 2.0, "in_ωB97M-V": {"set_by": "the saddle", "ΔH_kJ_per_mol": 206, "log10_of_the_prefactor_of_exp(−ΔH/RT)_per_s": 13.2}}, "400 °C": {"log10_of_the_rate_per_s": {"ωB97M-V": -2.7, "PBE0-D3(BJ)": -2.2, "r²SCAN-D4": -1.5, "ωB97M(2)": -3.1, "CCSD(T)": -3.2}, "spread_across_methods_in_powers_of_ten": 1.7, "in_ωB97M-V": {"set_by": "the saddle", "ΔH_kJ_per_mol": 206, "log10_of_the_prefactor_of_exp(−ΔH/RT)_per_s": 13.3}}}, "species": [{"species": "BH2(NEt2)", "name": "(diethylamino)borane", "formula": "C4H12BN", "spin": "singlet", "starts_relaxed": {"by the learned potential": 32, "by DFT, until clearly higher": 3}, "in_PBE0-D3(BJ)": {"bonds_to_the_centre": [{"ligand": "H", "count": 2, "distances_Å": {"B–H": 1.198}, "bond_order": 0.98, "relaxed_force_constant_N_per_m": 367, "ligand's_intrinsic_charge_e": 0.0}, {"ligand": "NEt2", "count": 1, "distances_Å": {"B–N": 1.384}, "bond_order": 1.46, "relaxed_force_constant_N_per_m": 687, "ligand's_intrinsic_charge_e": 0.05}], "angles_degrees": {"H–B–H": [122], "H–B–N": [119]}, "centre's_charge_e": {"intrinsic": -0.05, "Bader": 1.97}, "dipole_moment_D": 2.06, "highest_filled_level_eV": -7.33, "orbital_gap_eV": 7.13, "zero_point_energy_kJ_per_mol": 425.1, "entropy_at_298_K_J_per_mol_K": 354, "strongest_harmonic_infrared_bands_[cm⁻¹,km/mol]": [[1526, 86], [2561, 121], [2640, 145], [3053, 68], [3130, 81]], "atoms_Å": "B 0.000 0.000 0.000; H 1.119 0.180 0.386; H -0.299 0.118 -1.154; C -2.672 -2.111 0.461; C -2.351 -0.627 0.521; N -0.977 -0.355 0.914; C -0.704 -0.482 2.338; C -1.184 0.711 3.146; H -2.034 -2.608 -0.272; H -2.523 -2.599 1.425; H -3.713 -2.263 0.171; H -2.510 -0.177 -0.459; H -3.034 -0.127 1.214; H -1.168 -1.399 2.716; H 0.372 -0.599 2.459; H -2.261 0.862 3.049; H -0.683 1.621 2.814; H -0.966 0.564 4.206"}}, {"species": "BH3", "name": "borane", "formula": "H3B", "spin": "singlet", "starts_relaxed": {"by the learned potential": 16, "by DFT, until clearly higher": 3}, "in_PBE0-D3(BJ)": {"bonds_to_the_centre": [{"ligand": "H", "count": 3, "distances_Å": {"B–H": 1.193}, "bond_order": 1.0, "relaxed_force_constant_N_per_m": 381, "ligand's_intrinsic_charge_e": 0.03}], "angles_degrees": {"H–B–H": [120]}, "centre's_charge_e": {"intrinsic": -0.08, "Bader": 1.89}, "dipole_moment_D": 0.0, "highest_filled_level_eV": -9.92, "orbital_gap_eV": 7.94, "zero_point_energy_kJ_per_mol": 68.6, "entropy_at_298_K_J_per_mol_K": 188, "strongest_harmonic_infrared_bands_[cm⁻¹,km/mol]": [[1148, 78], [1192, 23], [2695, 246]], "atoms_Å": "B 0.000 0.000 0.000; H 0.316 -0.720 -0.897; H -0.012 1.182 -0.160; H -0.305 -0.462 1.056"}}, {"species": "EtN=CHMe", "name": "N-ethylethanimine", "formula": "C4H9N", "smiles": "CC=NCC", "spin": "singlet"}], "run_times": ["search over shapes, conformers and spins, with the learned potential OrbMol-v2, 3 runs (4 to 18 atoms): 13 to 71 s each on 4 vCPUs (AMD EPYC, Intel Xeon).", "PBE0-D3(BJ) relaxations and vibrations, in the DFT code (18 atoms): 101 s on 8 vCPUs (AMD EPYC).", "single points in four functionals, with PBE0's charges and bond orders, in the DFT code, 2 runs (18 atoms): 72 to 125 s each on 8 vCPUs (AMD EPYC).", "PBE0-D3(BJ) relaxations and vibrations, in the DFT code, 2 runs (4 to 14 atoms): 7 to 23 s each on 4 vCPUs (AMD EPYC).", "single points in four functionals, with PBE0's charges and bond orders, in the DFT code, 2 runs (4 to 14 atoms): 12 to 47 s each on 4 vCPUs (AMD EPYC).", "CCSD(T) in a triple-zeta basis, and MP2 in a quadruple-zeta one, in the DFT code, 3 runs (14 to 18 atoms): 19 to 106 s each on 16 vCPUs (AMD EPYC).", "CCSD(T) in a triple-zeta basis, and MP2 in a quadruple-zeta one, in the DFT code (4 atoms): 3 s on 4 vCPUs (AMD EPYC).", "search for the saddle point, with the learned potential OrbMol-v2 (18 atoms): 450 s on 4 vCPUs (AMD EPYC).", "PBE0-D3(BJ) saddle search and vibrations, in the DFT code (18 atoms): 241 s on 8 vCPUs (AMD EPYC)."]}